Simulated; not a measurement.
{"formula": "Sc2CoPtGa4", "space_group": "Amm2", "property": "electric field gradients and quadrupole couplings", "method": {"name": "r²SCAN", "program": "dft", "known_error": "These runs use the DFT code's usual PAW data, as the ground state did."}, "notes": ["The gradients are for atoms at rest. Vzz is the tensor's principal value of largest size. A coupling is the size of eQVzz/h, for the isotope's tabulated quadrupole moment Q (Stone, IAEA, INDC(NDS)-0833, 2021). A site's number counts its element's sites in the structure's order.", "Spin–orbit coupling is left out, which can move the gradients at and beside Pt. In our tests it moved some heavy elements' by next to nothing, and Bi's in Bi₂Se₃ by over half.", "We haven't compared a gradient at Pt with measurement, so the known error doesn't cover it.", "The gradients are those of the magnetic state, whose order, uneven filling of the orbitals or slight distortion can give a site a gradient or an asymmetry that the structure's symmetry forbids. Where it makes a site's atoms differ, the largest is given. An NQR line leaves out the hyperfine field of that order, which would split it.", "The remaining notes are on the crystal's structure and ground state.", "r²SCAN puts the magnetic metals Cr, Fe and Co too low in energy beside many of their compounds, so one that has been made can seem unstable, most of all where that element is among its competing phases."], "caution": "Some of these results are doubtful; see the notes after them.", "values": {"sites": {"Sc1": {"Vzz_1e21_V_per_m2": -3.14, "asymmetry": 0.9, "isotope": "45Sc", "quadrupole_coupling_size_MHz": 16.7, "highest_NQR_line_MHz": 3.26}, "Sc2": {"Vzz_1e21_V_per_m2": -3.16, "asymmetry": 0.6, "isotope": "45Sc", "quadrupole_coupling_size_MHz": 16.8, "highest_NQR_line_MHz": 3.46}, "Co": {"Vzz_1e21_V_per_m2": 2.05, "asymmetry": 0.02, "isotope": "59Co", "quadrupole_coupling_size_MHz": 20.8, "highest_NQR_line_MHz": 4.46}, "Pt": {"Vzz_1e21_V_per_m2": 14.3, "asymmetry": 0.15, "Vzz_axis": "along a"}, "Ga1": {"Vzz_1e21_V_per_m2": 5.74, "asymmetry": 0.32, "isotope": "69Ga", "quadrupole_coupling_size_MHz": 23.7, "highest_NQR_line_MHz": 12.1}, "Ga2": {"Vzz_1e21_V_per_m2": 4.19, "asymmetry": 0.38, "isotope": "69Ga", "quadrupole_coupling_size_MHz": 17.3, "highest_NQR_line_MHz": 8.86}}}, "structure": {"cell": {"a": 6.539, "b": 4.117, "c": 9.606}, "sites": [["Sc", "2a", 0, 0, 0], ["Sc", "2b", 0.5, 0, 0.1549], ["Co", "2a", 0, 0, 0.2765], ["Pt", "2b", 0.5, 0, 0.8685], ["Ga", "4c", 0.191, 0, 0.7073], ["Ga", "4c", 0.2879, 0, 0.4367]], "relaxed_in": "r²SCAN", "starting_structure": "a calculated one from the Open Quantum Materials Database"}, "ground_state": {"method": "r²SCAN", "program": "dft", "energy_above_hull_meV_per_atom": 43, "magnetic_order": "antiferromagnetic"}, "notes_on_the_results": {"notes": ["By Löwdin's projections in the DFT code, Pt's d orbitals hold 8.95 electrons, and dxy + dx²−y² − (dxz + dyz)/2 − dz² is +0.02, with z along the axis of Vzz. These counts move charge from anions to cations, so they compare only between sites with like neighbours, and to about 0.03 electron. A positive imbalance makes Vzz more positive, but uneven p orbitals, which aren't counted, often outweigh it.", "The gradient at Pt is what is left of large parts that cancel.", "At Sc1, Sc2, Co, Ga1 and Ga2, a coarser mesh of k-points may change the gradient by up to a quarter, or by 0.04 × 10²¹ V/m² where it is small.", "Where the asymmetry is near 1, Vzz's sign and axis say little.", "The remaining notes are on the crystal's structure and ground state.", "Only some starts reach its moments, and DFT often gives such a metal moments that the real one lacks, so this one's may not be real."]}, "run_times": {"this_property": ["r²SCAN single point with electric field gradients (16 atoms, 720 k-points, spin-polarised): 2.7 min on 16 vCPUs (Intel Xeon).", "r²SCAN single point with electric field gradients on a coarser k-mesh as a check (16 atoms, 336 k-points, spin-polarised): 2.2 min on 16 vCPUs (Intel Xeon).", "r²SCAN single point (16 atoms, 400 k-points, spin-polarised): 87 s on 16 vCPUs (AMD EPYC).", "Together these used 1.7 vCPU-hours."]}}